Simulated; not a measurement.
{"formula": "Te2O5", "space_group": "P2_1", "property": "shifts of the vibrations at Γ with pressure", "method": {"name": "harmonic modes at Γ, from force constants by perturbation theory in r²SCAN, in cells with 2% less and more volume, with the shape and atoms relaxed", "program": "The DFT code, with our own scripts for the modes and their slopes", "known_error": "In our tests on 14 insulators without moments, half of 62 measured slopes, all under 10 cm⁻¹ per GPa, were met within 0.4, and nine in ten within 1.1."}, "notes": ["A Grüneisen parameter is −d ln ν/d ln V, and a slope is that times the frequency over the bulk modulus, both at zero pressure and 0 K.", "In our tests, two codes' Grüneisen parameters differed by up to 0.15 for lines above 170 cm⁻¹, and mostly by up to 0.4 for those from 90 to 150, and none under 90 was compared. For a line near 90 cm⁻¹ that pressure softens fast, they were −5.9 and −4.4.", "Polar modes are taken at their transverse frequencies.", "The cell's angles change too, so the axes' changes needn't add up to the volume's.", "The values leave out spin–orbit coupling.", "The remaining notes are on the crystal's structure and ground state.", "The gap in r²SCAN is typically 20 to 30% too narrow, by our tests."], "structure": {"cell": {"a": 5.411, "b": 4.73, "c": 8.029, "beta": 103.83}, "sites": [["Te", "2a", 0.1378, 0, 0.3785], ["Te", "2a", 0.2562, 0.3866, 0.0106], ["O", "2a", 0.0336, 0.6477, 0.0966], ["O", "2a", 0.1223, 0.3467, 0.4885], ["O", "2a", 0.1676, 0.5798, 0.7932], ["O", "2a", 0.333, 0.2078, 0.2238], ["O", "2a", 0.4692, 0.1464, 0.9085]], "relaxed_in": "r²SCAN", "starting_structure": "a measured one from the Crystallography Open Database"}, "values": {"highest_mode_slope_cm-1_per_GPa": 5.5, "highest_mode_gruneisen_parameter": 0.28, "least_gruneisen_parameter_of_modes_from_50_cm-1": 0.0, "modes": [{"frequency_cm-1": 60, "symmetry": "A", "allowed_in": "Raman and infrared", "gruneisen_parameter": 0.0, "slope_cm-1_per_GPa": 0.0, "kinetic_energy_and_motion": "Te 63%, O 37%"}, {"frequency_cm-1": 92, "symmetry": "A", "allowed_in": "Raman and infrared", "gruneisen_parameter": 3.5, "slope_cm-1_per_GPa": 7.5, "kinetic_energy_and_motion": "O 91%"}, {"frequency_cm-1": 108, "symmetry": "B", "allowed_in": "Raman and infrared", "gruneisen_parameter": 0.0, "slope_cm-1_per_GPa": -0.1, "kinetic_energy_and_motion": "Te 86%"}, {"frequency_cm-1": 136, "symmetry": "A", "allowed_in": "Raman and infrared", "gruneisen_parameter": 0.6, "slope_cm-1_per_GPa": 1.9, "kinetic_energy_and_motion": "Te 78%, O 22%"}, {"frequency_cm-1": 166, "symmetry": "B", "allowed_in": "Raman and infrared", "gruneisen_parameter": 0.7, "slope_cm-1_per_GPa": 2.8, "kinetic_energy_and_motion": "Te 69%, O 31%"}, {"frequency_cm-1": 179, "symmetry": "A", "allowed_in": "Raman and infrared", "gruneisen_parameter": 0.63, "slope_cm-1_per_GPa": 2.7, "kinetic_energy_and_motion": "Te 70%, O 30%"}, {"frequency_cm-1": 186, "symmetry": "B", "allowed_in": "Raman and infrared", "gruneisen_parameter": 0.45, "slope_cm-1_per_GPa": 2.0, "kinetic_energy_and_motion": "Te 84%, O 16%"}, {"frequency_cm-1": 186, "symmetry": "A", "allowed_in": "Raman and infrared", "gruneisen_parameter": 0.58, "slope_cm-1_per_GPa": 2.6, "kinetic_energy_and_motion": "O 62%, Te 38%"}, {"frequency_cm-1": 201, "symmetry": "A", "allowed_in": "Raman and infrared", "gruneisen_parameter": 0.71, "slope_cm-1_per_GPa": 3.4, "kinetic_energy_and_motion": "Te 66%, O 34%"}, {"frequency_cm-1": 217, "symmetry": "B", "allowed_in": "Raman and infrared", "gruneisen_parameter": 0.44, "slope_cm-1_per_GPa": 2.2, "kinetic_energy_and_motion": "O 85%, Te 15%"}, {"frequency_cm-1": 223, "symmetry": "A", "allowed_in": "Raman and infrared", "gruneisen_parameter": 0.75, "slope_cm-1_per_GPa": 4.0, "kinetic_energy_and_motion": "O 83%, Te 17%"}, {"frequency_cm-1": 255, "symmetry": "B", "allowed_in": "Raman and infrared", "gruneisen_parameter": 0.41, "slope_cm-1_per_GPa": 2.5, "kinetic_energy_and_motion": "O 77%, Te 23%"}, {"frequency_cm-1": 261, "symmetry": "B", "allowed_in": "Raman and infrared", "gruneisen_parameter": 0.61, "slope_cm-1_per_GPa": 3.8, "kinetic_energy_and_motion": "O 71%, Te 29%"}, {"frequency_cm-1": 266, "symmetry": "A", "allowed_in": "Raman and infrared", "gruneisen_parameter": 0.64, "slope_cm-1_per_GPa": 4.0, "kinetic_energy_and_motion": "O 87%"}, {"frequency_cm-1": 277, "symmetry": "B", "allowed_in": "Raman and infrared", "gruneisen_parameter": 0.26, "slope_cm-1_per_GPa": 1.7, "kinetic_energy_and_motion": "O 91%"}, {"frequency_cm-1": 292, "symmetry": "A", "allowed_in": "Raman and infrared", "gruneisen_parameter": 0.53, "slope_cm-1_per_GPa": 3.6, "kinetic_energy_and_motion": "Te 53%, O 47%"}, {"frequency_cm-1": 308, "symmetry": "A", "allowed_in": "Raman and infrared", "gruneisen_parameter": 0.69, "slope_cm-1_per_GPa": 5.1, "kinetic_energy_and_motion": "O 69%, Te 31%"}, {"frequency_cm-1": 317, "symmetry": "B", "allowed_in": "Raman and infrared", "gruneisen_parameter": 0.18, "slope_cm-1_per_GPa": 1.4, "kinetic_energy_and_motion": "O 65%, Te 35%"}, {"frequency_cm-1": 347, "symmetry": "B", "allowed_in": "Raman and infrared", "gruneisen_parameter": 0.84, "slope_cm-1_per_GPa": 6.9, "kinetic_energy_and_motion": "O 87%"}, {"frequency_cm-1": 372, "symmetry": "A", "allowed_in": "Raman and infrared", "gruneisen_parameter": 0.55, "slope_cm-1_per_GPa": 4.8, "kinetic_energy_and_motion": "O 91%"}, {"frequency_cm-1": 389, "symmetry": "B", "allowed_in": "Raman and infrared", "gruneisen_parameter": 0.27, "slope_cm-1_per_GPa": 2.5, "kinetic_energy_and_motion": "O 94%"}, {"frequency_cm-1": 397, "symmetry": "B", "allowed_in": "Raman and infrared", "gruneisen_parameter": 0.53, "slope_cm-1_per_GPa": 5.0, "kinetic_energy_and_motion": "O 91%"}, {"frequency_cm-1": 408, "symmetry": "A", "allowed_in": "Raman and infrared", "gruneisen_parameter": 0.43, "slope_cm-1_per_GPa": 4.2, "kinetic_energy_and_motion": "O 89%"}, {"frequency_cm-1": 433, "symmetry": "A", "allowed_in": "Raman and infrared", "gruneisen_parameter": 0.73, "slope_cm-1_per_GPa": 7.5, "kinetic_energy_and_motion": "O 72%, Te 28%"}, {"frequency_cm-1": 446, "symmetry": "B", "allowed_in": "Raman and infrared", "gruneisen_parameter": 0.84, "slope_cm-1_per_GPa": 8.8, "kinetic_energy_and_motion": "O 94%"}, {"frequency_cm-1": 457, "symmetry": "A", "allowed_in": "Raman and infrared", "gruneisen_parameter": 0.7, "slope_cm-1_per_GPa": 7.6, "kinetic_energy_and_motion": "O 95%"}, {"frequency_cm-1": 508, "symmetry": "B", "allowed_in": "Raman and infrared", "gruneisen_parameter": 0.52, "slope_cm-1_per_GPa": 6.3, "kinetic_energy_and_motion": "O 70%, Te 30%"}, {"frequency_cm-1": 528, "symmetry": "A", "allowed_in": "Raman and infrared", "gruneisen_parameter": 0.6, "slope_cm-1_per_GPa": 7.5, "kinetic_energy_and_motion": "O 91%"}, {"frequency_cm-1": 543, "symmetry": "B", "allowed_in": "Raman and infrared", "gruneisen_parameter": 0.64, "slope_cm-1_per_GPa": 8.2, "kinetic_energy_and_motion": "O 90%"}, {"frequency_cm-1": 619, "symmetry": "A", "allowed_in": "Raman and infrared", "gruneisen_parameter": 0.48, "slope_cm-1_per_GPa": 7.1, "kinetic_energy_and_motion": "O 100%; stretches Te–O"}, {"frequency_cm-1": 640, "symmetry": "B", "allowed_in": "Raman and infrared", "gruneisen_parameter": 0.43, "slope_cm-1_per_GPa": 6.5, "kinetic_energy_and_motion": "O 96%; stretches Te–O"}, {"frequency_cm-1": 654, "symmetry": "A", "allowed_in": "Raman and infrared", "gruneisen_parameter": 0.36, "slope_cm-1_per_GPa": 5.5, "kinetic_energy_and_motion": "O 91%; stretches Te–O"}, {"frequency_cm-1": 660, "symmetry": "B", "allowed_in": "Raman and infrared", "gruneisen_parameter": 0.38, "slope_cm-1_per_GPa": 5.9, "kinetic_energy_and_motion": "O 94%; stretches Te–O"}, {"frequency_cm-1": 673, "symmetry": "B", "allowed_in": "Raman and infrared", "gruneisen_parameter": 0.34, "slope_cm-1_per_GPa": 5.4, "kinetic_energy_and_motion": "O 95%; stretches Te–O"}, {"frequency_cm-1": 681, "symmetry": "A", "allowed_in": "Raman and infrared", "gruneisen_parameter": 0.38, "slope_cm-1_per_GPa": 6.1, "kinetic_energy_and_motion": "O 92%; stretches Te–O"}, {"frequency_cm-1": 727, "symmetry": "A", "allowed_in": "Raman and infrared", "gruneisen_parameter": 0.49, "slope_cm-1_per_GPa": 8.5, "kinetic_energy_and_motion": "O 95%; stretches Te–O"}, {"frequency_cm-1": 779, "symmetry": "A", "allowed_in": "Raman and infrared", "gruneisen_parameter": 0.23, "slope_cm-1_per_GPa": 4.2, "kinetic_energy_and_motion": "O 96%; stretches Te–O"}, {"frequency_cm-1": 805, "symmetry": "B", "allowed_in": "Raman and infrared", "gruneisen_parameter": 0.16, "slope_cm-1_per_GPa": 3.1, "kinetic_energy_and_motion": "O 97%; stretches Te–O"}, {"frequency_cm-1": 817, "symmetry": "B", "allowed_in": "Raman and infrared", "gruneisen_parameter": 0.28, "slope_cm-1_per_GPa": 5.5, "kinetic_energy_and_motion": "O 95%; stretches Te–O"}], "bulk_modulus_GPa": 42, "percent_change_of_axes_for_1_percent_of_volume": {"a": 0.15, "b": 0.25, "c": 0.44}}, "ground_state": {"method": "r²SCAN", "program": "dft", "energy_above_hull_meV_per_atom": 0, "magnetic_order": "none"}, "notes_on_the_results": {"notes": ["A separate calculation of its harmonic spectrum, by frozen waves, found no imaginary mode at its own wavevectors."]}, "run_times": {"this_property": ["r²SCAN relaxation in a fixed cell, 7 runs (14 atoms, 192 k-points): from 19 s (3 steps) to 53 s (7 steps) on 16 vCPUs (AMD EPYC), summing to 3.9 min.", "r²SCAN DFPT Γ-point phonons with their ground state, 3 runs (14 atoms, 80 k-points): 39 to 43 s each on 16 vCPUs (AMD EPYC), summing to 2.1 min.", "Together these used 95 vCPU-minutes."]}}